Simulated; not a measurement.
{"what": "the Cl 2p, Al 2p and O 1s XPS lines at a defect", "defect": "a vacancy of O", "passivant": "2 Cl", "place": "0.6 Å into the amorphous Al₂O₃ from interface 1, amorphous InGaZnO₄ under amorphous Al₂O₃", "stack": "amorphous Al₂O₃ on amorphous InGaZnO₄", "series": ["XPS lines: the passivants of one O vacancy (at O134, a vacancy of O) in a stack of amorphous Al₂O₃ on amorphous InGaZnO₄, by the passivant"], "model": "The clean cell has 270 atoms and is 11.0 × 11.0 Å in the plane. It repeats 14 Å of amorphous InGaZnO₄ and 11 Å of amorphous Al₂O₃, with no vacuum. The periodic stack has 14 Å of amorphous InGaZnO₄ and 11 Å of amorphous Al₂O₃, with two abrupt interfaces and no hydrogen. Both glasses were melted and quenched together, with walls to keep their cations from mixing, on the learned potential NEP89, and then annealed on the learned potential PET-MAD, while a restraint kept the layers from polarising along the normal. This one was chosen from 8 that r²SCAN relaxed, by their energies, gaps, built-in fields and odd coordinations. r²SCAN aged it by keeping whichever of 630 local disturbances lowered it, and relaxed its atoms and its period at a fixed area. The disorder of so small a cell leaves a built-in field of about 0.4 V/nm in the amorphous InGaZnO₄, in r²SCAN. It is one model of many possible local structures.", "method": "XPS binding energies by ΔSCF in VASP 6.6.1, with plane waves to 420 eV and PAW potentials, in the screened hybrid HSE06, the meta-GGA r²SCAN and the GGA PBEsol, each self-consistent. A binding energy is the total energy with one core electron taken from one atom, less the ground state's, with the atoms held. The valence electrons relax about the hole. The hole is spherical and has no spin, and the other core electrons are frozen, so there are no multiplets, spin–orbit splittings, satellites or widths. The structures were relaxed beforehand in our DFT code's HSE06. The runs have the one k-point (¼, ¼, ¼). The electron leaves the cell, and the hole's periodic images are removed by this study's own solution of Komsa and Pasquarello's model, with the layers' calculated optical permittivities. That leaves a lone hole at its nearest interface, with the thick layer on each side going on for ever, and with any layer of under 8.5 Å between them as it is. No layer has free carriers. The defect has the lowest form that a search found near its site, from starts that were built by rule or proposed by learned potentials. It's named as it was built, and its bonds show what it became. Only a few of the added and near atoms have a hole. Most near ones were picked for a bond to an added atom or for the largest change of their potential in our DFT code, so they aren't typical. Each charge has the spin that a search for lower electronic states found in our DFT code, and keeps it with the hole. Of the charges that stayed at the defect, those given are up to three that HSE06 has lowest as the Fermi level crosses the upper half of the gap of amorphous InGaZnO₄, with the one at its top, and the neutral one of a bare O vacancy. None under −4 was tried, and those over +4 only for some impurities and added protons. The defect's own images are removed by that model too, with static permittivities, and its cell is lined up with the clean stack at the far atoms. The PAW files are Al_GW, Cl_GW, Ga_d, In_d, O and Zn. VASP's warning from BRMIX comes once, as a charged cell's run starts from neutral atoms' densities, and is harmless there. Where mixing didn't settle, a run went on by direct minimisation, and any error from FEXCP is that first try's.", "known_errors": "Against measurements, this study's HSE06 values (r²SCAN's at metals) were off on average by 0.32 eV (28.4%) in 55 shifts of atoms at interfaces or defects (with the right sign in 50 of the 51 of 0.3 eV or more), 0.33 eV (12.1%) in 16 shifts between layers (with the right sign in 16 of the 16 of 0.3 eV or more) and 0.42 eV (42% of a typical shift of 1 eV) in 38 lines counted from another element's or from a metal's Fermi level. Our marks are 25% with nine right signs in ten for each of the first two groups, and 0.5 eV for the third. By those, the first misses. Without GeO₂'s values, whose miss led us to change Ge's PAW file, the first group was 0.29 eV (26.6%) off, and the first misses. 49 more measured values have no calculated one. A measured peak's assignment to a bonding is itself often inferred, and some were measured on another shell, as Ga's and Ge's 3d. Of the shifts in the first two groups, O's 12 were 0.50 eV (32.1%) off. As a test of the frozen core, HSE06's shifts between gas molecules were set against all-electron ΔSCF in PySCF: Cl 2p was, on average over 2 shifts, 0.04 eV (4%) too large; Al 2p was, on average over 2 shifts, 0.15 eV (12%) off; O 1s was, on average over 15 shifts, 0.02 eV (1%) off. In r²SCAN, a cell of twice the area moved six shifts in three clean stacks by up to 0.04 eV (4% of a shift of 1 eV), and a 4 × 4 mesh of k-points by up to 0.01. A shift between two layers includes this model's interface dipole. Its error can only be judged from the band offsets, which have the functional's own error too. In our DFT code's HSE06 its barrier for holes from amorphous InGaZnO₄ into amorphous Al₂O₃, as a mean over its interfaces, is 1.21 eV (127%) under one laboratory's measurement, and has the opposite sign, so which side's band edge is the higher is probably wrong here. Over this study's defects the size checks average 0.02, 0.03 and 0.07 eV at charges 0, ±1 and ±2 (about 9, 3 and 6% of the initial-state changes), though far-reaching forms have none. At ±3 and ±4, where few have one, the correction for the defect's images averages 0.4 eV (25%). No higher charge has one, so those are the least sure. ", "notes": ["With the defect in charge 0, 7 bonds beyond the defect's own atoms have formed or broken, so the changes include a rearrangement of the stack."], "conventions": "A shift is positive where the binding energy is higher, and counts from a layer's mean line in the clean stack: Al 2p and O 1s from that of the amorphous Al₂O₃ and O 1s from that of the amorphous InGaZnO₄. A mean line is that of the layer's regular inner atoms, with their mean initial state and the mean screening of up to three of them. A shift's initial-state part is that of the core's Kohn–Sham level in the ground state, and its final-state part is the rest, which comes from how the hole is screened. Where both layers have an element, each atom's shift counts from the layer in which it lies. No shift between the two layers is given, since this model's interface dipole is probably far from a real stack's. Each binding energy is calculated as a difference from the same line in a gas, and put on an absolute scale by the measured Cl 2p₃/₂ at 207.22 eV in HCl (as given in Jolly, Lawrence Berkeley Laboratory report LBL-2565, 1974, on an old scale that is probably about 0.2 eV low), Al 2p at 79.33 eV in Al(C₅H₇O₂)₃ (as given in Schaaf, Lawrence Berkeley Laboratory preprint LBL-4176, 1975, on an old scale that is probably about 0.2 eV low) and O 1s at 539.9 eV in H₂O (as given in Huang, J. Chem. Theory Comput., 20, 7990, 2024). A shift uses no measured value. The valence edge of amorphous InGaZnO₄ is its bulk's, at the layer's middle in the clean stack, in each functional's own bands, and a crystal's includes spin–orbit coupling. Its distance from this cell's last filled level is our DFT code's, with r²SCAN's for PBEsol. A measurement from the Fermi level is higher by that level's height over the edge. An IAO charge is an atom's charge in our DFT code's intrinsic atomic orbitals, in HSE06, without the hole. Atoms keep their numbers in the clean stack. A depth counts from the plane that divides two layers, which an interface's own atoms can lie on either side of. Interface 1 is amorphous InGaZnO₄ under amorphous Al₂O₃. Interface 2 is amorphous InGaZnO₄ over amorphous Al₂O₃. Added atoms follow the last. A change is an atom's binding energy with the defect, less its own in the clean stack. Places in Å count from the defect's centre, with z across the layers.", "mean_lines_of_the_clean_stack": [{"line": "O 1s", "layer": "amorphous InGaZnO₄", "inner_atoms": 45, "of_which_a_hole_counts_in_the_mean": 3, "shift_eV": "the zero", "O 1s binding energy from the valence edge of amorphous InGaZnO₄, eV": {"HSE06": 527.74, "r²SCAN": 528.57, "PBEsol": 528.93}, "standard_deviation_of_their_initial_state_shifts_in_PBEsol_eV": 0.34, "slope_of_the_layer's_initial_state_shifts_along_z_in_PBEsol_eV_per_nm": -0.08, "part of the line that is screening by the other layers, in the continuum model, eV": 0.02}, {"line": "Al 2p", "layer": "amorphous Al₂O₃", "inner_atoms": 25, "of_which_a_hole_counts_in_the_mean": 3, "shift_eV": "the zero", "Al 2p binding energy on a scale that puts the mean O 1s line of the amorphous Al₂O₃ at 531 eV, eV": {"HSE06": 74.56, "r²SCAN": 74.51, "PBEsol": 74.42}, "standard_deviation_of_their_initial_state_shifts_in_PBEsol_eV": 0.38, "slope_of_the_layer's_initial_state_shifts_along_z_in_PBEsol_eV_per_nm": 0.22, "part of the line that is screening by the other layers, in the continuum model, eV": -0.04}, {"line": "O 1s", "layer": "amorphous Al₂O₃", "inner_atoms": 40, "of_which_a_hole_counts_in_the_mean": 3, "shift_eV": "the zero", "standard_deviation_of_their_initial_state_shifts_in_PBEsol_eV": 0.42, "slope_of_the_layer's_initial_state_shifts_along_z_in_PBEsol_eV_per_nm": 0.22, "part of the line that is screening by the other layers, in the continuum model, eV": -0.05}], "the_same_atoms_in_the_clean_stack": [{"atom": "Al179", "place": "0.1 Å into the amorphous InGaZnO₄ from interface 1", "bonds_angstrom": {"O112": 1.763, "O62": 1.83, "O134": 1.879, "O106": 1.894, "O216": 1.895}, "iao_charge": 1.26, "Al 2p shift, eV": {"HSE06": -0.54, "r²SCAN": -0.55, "PBEsol": -0.54}, "parts_of_PBEsol's_shift_eV": {"initial_state": -0.35, "final_state": -0.19}}, {"atom": "O246", "place": "1.7 Å into the amorphous InGaZnO₄ from interface 1", "bonds_angstrom": {"Ga18": 1.814, "Zn47": 1.883, "In40": 2.163}, "bond_angles_degrees": [92, 125, 131], "iao_charge": -0.97, "O 1s shift, eV": {"HSE06": -0.69, "r²SCAN": -0.64, "PBEsol": -0.56}, "parts_of_PBEsol's_shift_eV": {"initial_state": -0.89, "final_state": 0.33}}], "with_the_defect": [{"charge": "0", "net_spin_moment_mu_B": 0, "Fermi levels at which our DFT code's HSE06 has it lowest of the charges that stayed at the defect, in eV over the valence edge of amorphous InGaZnO₄ where that layer comes nearest, in a gap of 2.62 eV": [0.95, 2.62], "place": "0.4 Å into the amorphous InGaZnO₄ from interface 1", "new_bonds_angstrom": {"Ga2–Cl272": 2.62, "Ga7–Cl272": 2.55, "In40–Cl272": 2.58, "Zn60–O126": 2.19, "O82–Al176": 1.94, "O105–Al153": 1.93, "Al149–O246": 1.79, "Al171–Cl271": 2.42, "Al179–Cl271": 2.36}, "broken_bonds_angstrom": {"In40–O105": 3.54, "In40–O246": 2.5, "Zn60–O129": 2.84, "O82–Al149": 3.34, "Al188–O229": 2.71}, "atoms_with_a_hole": [{"atom": "Cl271", "which": "added", "place": "0.3 Å into the amorphous Al₂O₃ from interface 1", "bonds_angstrom": {"Al179": 2.359, "Al171": 2.422}, "bond_angles_degrees": [109], "iao_charge": -0.17, "Cl 2p₃/₂ binding energy on a scale that puts the mean O 1s line of the amorphous Al₂O₃ at 531 eV, eV": {"HSE06": 198.92, "r²SCAN": 198.87, "PBEsol": 198.78}}, {"atom": "Cl272", "which": "added", "place": "2.0 Å into the amorphous InGaZnO₄ from interface 1", "bonds_angstrom": {"Ga7": 2.551, "In40": 2.58, "Ga2": 2.624}, "bond_angles_degrees": [74, 84, 132], "iao_charge": -0.22, "Cl 2p₃/₂ binding energy from the valence edge of amorphous InGaZnO₄, eV": {"HSE06": 195.95, "r²SCAN": 196.74, "PBEsol": 196.99}}, {"atom": "Al179", "which": "bonded to the added Cl", "place": "0.3 Å into the amorphous InGaZnO₄ from interface 1", "bonds_angstrom": {"O112": 1.77, "O216": 1.803, "O62": 1.83, "O106": 1.855, "Cl271": 2.359}, "iao_charge": 1.18, "Al 2p shift, eV": {"HSE06": -0.36, "r²SCAN": -0.38, "PBEsol": -0.39}, "parts_of_PBEsol's_shift_eV": {"initial_state": -0.12, "final_state": -0.27}, "change_eV": {"HSE06": 0.18, "r²SCAN": 0.17, "PBEsol": 0.15}, "parts_of_PBEsol's_change_eV": {"initial_state": 0.23, "final_state": -0.08}}, {"atom": "O246", "which": "4.3 Å from the defect's centre", "place": "1.8 Å into the amorphous InGaZnO₄ from interface 1", "bonds_angstrom": {"Al149": 1.793, "Ga18": 1.898, "Zn47": 1.972}, "bond_angles_degrees": [112, 113, 128], "iao_charge": -0.95, "O 1s shift, eV": {"HSE06": 0.35, "r²SCAN": 0.37, "PBEsol": 0.37}, "parts_of_PBEsol's_shift_eV": {"initial_state": -0.17, "final_state": 0.54}, "change_eV": {"HSE06": 1.03, "r²SCAN": 1.01, "PBEsol": 0.92}, "parts_of_PBEsol's_change_eV": {"initial_state": 0.72, "final_state": 0.2}}], "near_atoms_angstrom": {"Cl271": [-0.12, -0.62, 0.68], "Cl272": [0.45, 1.59, -1.68], "Al179": [-2.38, -0.7, 0.01], "O130": [1.49, -0.97, -1.88], "Al149": [2.51, -0.84, -0.47], "O62": [-2.48, 0.74, 1.15], "Al182": [-1.18, 1.6, 2.13], "Al171": [0.06, -1.29, 3.0], "O106": [-2.14, -2.54, 0.07], "Zn59": [-2.22, 1.55, -1.95], "O82": [1.84, -0.62, 2.79], "O210": [-0.91, 0.28, 3.32], "O84": [-1.65, 3.0, -0.65], "O229": [0.67, -2.9, 2.4], "O119": [1.85, 3.4, -0.24], "In40": [2.43, 0.58, -3.0], "In25": [-0.6, -3.77, 0.9], "Ga7": [0.03, 3.93, -0.77], "O246": [4.0, -0.61, -1.45], "O241": [-1.5, 2.39, -3.75], "Ga2": [0.24, 3.14, -3.79], "O90": [1.76, 2.16, -4.17]}, "PBEsol's initial-state changes of the near atoms' lines, with no hole, eV": {"Al179 2p": 0.23, "O130 1s": 0.64, "Al149 2p": -0.06, "O62 1s": 0.12, "Al182 2p": 0.19, "Al171 2p": -0.09, "O106 1s": 0.0, "Zn59 2p": 0.18, "O82 1s": -0.53, "O210 1s": -0.08, "O84 1s": -0.14, "O229 1s": -0.16, "O119 1s": -0.24, "In40 3d": 0.75, "In25 3d": 0.0, "Ga7 2p": 0.06, "O241 1s": -0.09, "Ga2 2p": 0.03, "O90 1s": 0.0}}], "agreement_of_the_functionals_on_the_changes": {"margin": 0.1, "all methods": {"on_each_atom's_sign": {"agree": 2, "disagree": 0}, "on_each_pair's_order": {"agree": 1, "disagree": 0}}, "r²SCAN against HSE06": {"on_each_atom's_sign": {"agree": 2, "disagree": 0}, "on_each_pair's_order": {"agree": 1, "disagree": 0}, "mean_difference": -0.015, "mean_absolute_difference_as_percent_of_the_mean_size": 2.5, "mean_absolute_difference_in_changes_between_atoms_as_percent_of_their_mean_size": 1.2}, "PBEsol against HSE06": {"on_each_atom's_sign": {"agree": 2, "disagree": 0}, "on_each_pair's_order": {"agree": 1, "disagree": 0}, "mean_difference": -0.07, "mean_absolute_difference_as_percent_of_the_mean_size": 11.6, "mean_absolute_difference_in_changes_between_atoms_as_percent_of_their_mean_size": 9.4}}, "median minutes for one hole on 32 CPUs, with each functional starting from the last one's orbitals": {"PBEsol": 5.9, "r²SCAN": 5.1, "HSE06": 57.6}, "run_times": ["single points of the ground state in VASP, in PBEsol, then r²SCAN, then HSE06, 2 runs (270 to 271 atoms): 4,643 to 6,063 s each on 32 vCPUs (AMD EPYC, Intel Xeon).", "single points with a core hole in VASP, in PBEsol, then r²SCAN, then HSE06, 15 runs (270 to 271 atoms): 2,969 to 8,145 s each on 32 vCPUs (AMD EPYC, Intel Xeon)."]}